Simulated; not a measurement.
{"formula": "Hf2ZrRhAu2Al3", "space_group": "Amm2", "property": "Mössbauer parameters", "of": {"nucleus": "197Au"}, "method": {"name": "r²SCAN", "program": "dft", "known_error": "Those of linear gold(I) were 11 to 38% too small, and those of square-planar gold(III) up to 1.9 mm/s off, most of all where the measured one is near zero."}, "notes": ["Spin–orbit coupling is left out, which can move the gradients at and beside Hf and Au. In our tests it moved some heavy elements' by next to nothing, and Bi's in Bi₂Se₃ by over half.", "The line was fitted to shifts from −1.47 to +2.45 mm/s, so one outside that range may be further off."], "structure": {"cell": {"a": 4.11, "b": 11.663, "c": 6.689}, "sites": [["Hf", "4d", 0, 0.2047, 0], ["Zr", "2a", 0, 0, 0.3835], ["Rh", "2a", 0, 0, 0.8001], ["Au", "4e", 0.5, 0.1686, 0.2945], ["Al", "2b", 0.5, 0, 0.0362], ["Al", "4e", 0.5, 0.1192, 0.6749]], "relaxed_in": "r²SCAN", "starting_structure": "a calculated one from the Open Quantum Materials Database"}, "values": {"sites": {"Au": {"isomer_shift_mm_per_s": null, "quadrupole_splitting_mm_per_s": -1.38, "Vzz_1e21_V_per_m2": -12.9, "asymmetry": 0.21, "Vzz_axis": "along a"}}}, "ground_state": {"method": "r²SCAN", "program": "dft", "energy_above_hull_meV_per_atom": 0, "magnetic_order": "none"}, "notes_on_the_results": {"notes": ["The parameters are for atoms at rest. Velocities are for the γ ray of 77.3 keV. The splitting has the sign of eQVzz, for the ground level's tabulated quadrupole moment Q of +547 mb (Stone, IAEA, INDC(NDS)-0833, 2021).", "At Au the isomer shift comes out as +6.06 mm/s.", "By Löwdin's projections in the DFT code, Au's d orbitals hold 9.43 electrons, and dxy + dx²−y² − (dxz + dyz)/2 − dz² is +0.01, with z along the axis of Vzz. These counts move charge from anions to cations, so they compare only between sites with like neighbours, and to about 0.03 electron. A positive imbalance makes Vzz more positive, but uneven p orbitals, which aren't counted, often outweigh it.", "The isomer shift is against a source in Pt, from the density at the nucleus by a straight line that is fitted to the measured shifts of 12 sites. It misses those by nearly a fifth of their range, so the shift isn't given as a value."]}, "run_times": {"this_property": ["r²SCAN single point with electric field gradients (9 atoms, 2,448 k-points): 4.7 min on 4 vCPUs (Intel Xeon).", "r²SCAN single point with electric field gradients on a coarser k-mesh as a check (9 atoms, 1,152 k-points): 72 s on 4 vCPUs (Intel Xeon).", "r²SCAN single point (9 atoms, 540 k-points): 51 s on 4 vCPUs (AMD EPYC).", "Together these used 27 vCPU-minutes."]}}